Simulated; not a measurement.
{"formula": "Zn2PdO4", "space_group": "P4_122", "property": "elastic stiffness", "method": {"name": "r²SCAN, from the stresses under strains of about 1% with the atoms relaxed, at 0 K", "program": "dft", "known_error": "In our tests of r²SCAN on semiconductors and insulators without moments, the bulk modulus was typically 6% from the measured one (167 crystals), and the shear modulus 4%, mostly too high (57)."}, "notes": ["The constants are the independent ones, in Voigt's notation, with x along a and y in the plane of a and b.", "The first three moduli are a polycrystal's, as Hill's means of Reuss's and Voigt's bounds, and they give the sound speeds and the Debye temperature. The hydrostatic bulk modulus is a single crystal's, in the limit of zero pressure. The minimum conductivity is Cahill's estimate of what vibrations alone would carry in the same solid fully disordered, at high temperature, and isn't the crystal's.", "An elastically stable crystal can still have unstable vibrations.", "The remaining notes are on the crystal's structure and ground state.", "The gap of an oxide of Zn, Cd, In or tetravalent Sn in r²SCAN is often half the real one."], "structure": {"cell": {"a": 6.024, "c": 8.437}, "sites": [["Zn", "4a", 0, 0.2352, 0], ["Zn", "4c", 0.2516, 0.2516, 0.375], ["Pd", "4b", 0.5, 0.2481, 0], ["O", "8d", 0.0186, 0.2616, 0.7541], ["O", "8d", 0.2563, 0.4802, 0.9874]], "relaxed_in": "r²SCAN", "starting_structure": "a calculated one from the Alexandria database"}, "values": {"bulk_modulus_GPa": 177, "shear_modulus_GPa": 60.4, "young_modulus_GPa": 163, "poisson_ratio": 0.35, "elastically_stable": true, "elastic_constants_GPa": {"C11": 265, "C12": 124, "C13": 146, "C33": 234, "C44": 71.5, "C66": 49.3}, "density_g_per_cm3": 6.53, "hydrostatic_bulk_modulus_GPa": 177, "bulk_modulus_bounds_GPa": [177, 177], "shear_modulus_bounds_GPa": [59.2, 61.6], "universal_anisotropy_index": 0.21, "bulk_over_shear_modulus": 2.94, "young_moduli_along_x_y_z_GPa": [167, 167, 124], "linear_compressibilities_along_x_y_z_per_TPa": [1.82, 1.82, 1.99], "longitudinal_sound_speed_km_per_s": 6.28, "transverse_sound_speed_km_per_s": 3.04, "mean_sound_speed_km_per_s": 3.42, "debye_temperature_K": 458, "minimum_lattice_thermal_conductivity_W_per_m_K": 1.4}, "ground_state": {"method": "r²SCAN", "program": "dft", "energy_above_hull_meV_per_atom": 0, "magnetic_order": "none"}, "run_times": {"this_property": ["r²SCAN relaxation in a fixed cell for the elastic constants, 5 runs (28 atoms, 64 k-points): from 19 s (2 steps) to 57 s (4 steps) on 16 vCPUs, summing to 2.9 min."]}}